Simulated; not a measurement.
{"material": "amorphous SiO₂/largely crystalline HfO₂ with an oxide layer of 50% Sn and 50% Ti, at 10.9×10¹⁴ cations/cm²", "family": "thinner and thicker dipole layers between amorphous silica and largely crystalline hafnia", "design": {"dopant": "Ti", "codopant": "Sn", "share": 50, "cations": 12}, "added_cations_1e14_per_cm2": {"Sn": 5.44, "Ti": 5.44}, "method": "Learned potentials made this structure. NEP89 quenched the two films, and PET-MAD relaxed them, and then, with every mass set to 25 u, melted the middle of the stack at 5000 K, held it at 3200 K for 4.5 ps, cooled it to 1400 K in 9 ps and then to 100 K, and relaxed it. r²SCAN at 500 eV (PAW, Γ point, dipole correction) then relaxed it for up to 12 steps, towards 0.12 eV/Å. Atoms tagged 0 stayed where the potentials put them, and those tagged 2 moved as one body. The undoped stacks' and crystalline oxides' values were calculated beforehand in the DFT code, with the same PAW files. A threshold shift is the vacuum step of a blank, which is the same stack with a layer of HfO₂, less this stack's. The blank's layer has as many cations as this one. What HSE06 adds to the blank is taken from a blank with eight. No cell was tested for whether bonds still join the silica to the hafnia.", "check_against_measurements": "At this dose the method failed its check. With La, Al and Y, mean shifts from the blank were 0.37 V off, where predicting no shift gives 0.29, though the three came out in the measured order. From the stack with no layer, which wasn't the check's zero, they were 0.20 V off. The measured values were interpolated or scaled from other doses, and the other elements and quantities are unchecked at this one. No measured shift was compared for Sn. Measured with Ti alone, in other stacks: about +0.25 V for 1 nm of its oxide (Maeng et al., Applied Physics Letters 96, 082905, 2010).", "limits": "There is no silicon channel, gate metal or fixed charge, and the layer was put at the interface by hand. The potentials have no explicit long-range electrostatics. PET-MAD's energies favour large dipoles more than r²SCAN's do, so it probably exaggerates differences between layers. The slab's free faces can set its gap. The melt's height is fixed by an assumed volume for each oxide, which the added thickness mostly repeats.", "note": "This is one small glass. Its step scatters from glass to glass by 0.6 to 1.2 V, depending on the layer, so only the mean of many is a prediction. A state's shares are as the DFT code divides it among the atoms, and another division would give other shares.", "zero_of_the_shifts": "The blank only adds HfO₂ to HfO₂, which should shift nothing, yet its vacuum step lies 0.41 ± 0.05 V from that of the stack with no layer, for an unknown cause. So the zero of these shifts is unsure by about that much, and those from the blank were mostly more negative than the measured ones. This layer's mean shift is negative from the blank and positive from the stack with no layer, so the calculation doesn't show which way it moves a threshold.", "threshold_shift_of_all_cells_V": {"mean": -0.137, "standard_error": 0.065, "cells": 120, "mean_from_the_stack_with_no_layer": 0.294}, "r2SCAN": {"vacuum_step_hafnia_less_silica_eV": -2.503, "slab_gap_eV": 2.87, "highest_filled_state_shares": {"Si": 0.02, "O": 0.95, "Hf": 0.01, "Sn": 0.01, "Ti": 0.01}, "lowest_empty_state_shares": {"Si": 0.0, "O": 0.55, "Hf": 0.13, "Sn": 0.29, "Ti": 0.03}, "threshold_shift_V": 0.358, "largest_force_left_eV_per_angstrom": 0.085, "dopants": {"Sn": {"effective_coordination_number": 5.39, "oxygen_bond_angstrom": 2.053, "share_of_its_oxygens_on_Si": 0.1, "share_of_its_oxygens_on_Hf": 0.79}, "Ti": {"effective_coordination_number": 4.13, "oxygen_bond_angstrom": 1.874, "share_of_its_oxygens_on_Si": 0.21, "share_of_its_oxygens_on_Hf": 0.67}}, "Si_O_Si_bridges": 42, "oxygens_on_one_Si": 12, "O_O_bonds": 0}, "structure_from_the_learned_potentials": {"cell_angstrom": [10.5, 10.5, 30.0], "elements": "Si O O Si O O Si O O O O O O O O O O O Si Si O Si O O O O Si Si O O Si O O Si Si O Si O Si Si O O O O Si Si O O O O O O O Si Si O O O Si Si Si O O Si O O O Si O O O Si O Hf Hf O Hf O O O Hf O O Hf O O O O O O Hf Hf Hf O O O O Hf O Hf Hf O O Hf Hf O O Hf O Hf Hf O Hf O Hf O Hf O O O O O Hf O O Hf O O O Hf O O O O O O O O O O O Hf O Hf Sn Ti Ti O O O Sn O O O Sn O Ti O Ti Ti O O O O O Sn O O O O Sn Sn O O O O Ti O O O", "tags": "110110010111001001101111011001000100010100000111100100100011011010001010111222122112212221121211222211121221122221121111221122121121211221221112111111111111111111111111111111111111", "positions_angstrom": [[5.12, 0.471, 13.389], [4.108, 9.832, 9.737], [6.627, 9.704, 5.241], [0.531, 1.318, 10.995], [8.962, 5.56, 11.804], [6.718, 4.893, 7.435], [4.509, 2.993, 8.148], [5.887, 2.919, 8.995], [7.6, 8.615, 7.533], [0.723, 3.009, 16.58], [4.874, 7.963, 11.479], [8.98, 9.734, 9.399], [5.556, 5.339, 5.098], [1.045, 4.351, 5.759], [7.927, 0.42, 17.398], [8.348, 3.036, 8.098], [1.243, 9.675, 5.372], [7.442, 4.753, 9.976], [4.921, 6.756, 12.539], [0.204, 8.68, 6.149], [0.343, 0.436, 17.705], [9.204, 1.492, 13.226], [5.963, 10.185, 14.581], [8.365, 7.165, 9.646], [4.457, 6.346, 7.218], [9.725, 0.814, 11.834], [5.256, 9.348, 10.782], [7.862, 9.688, 6.318], [9.864, 2.401, 6.062], [9.966, 5.095, 9.33], [4.021, 10.445, 8.258], [7.293, 3.114, 5.65], [2.915, 6.08, 5.125], [0.621, 3.965, 9.519], [3.371, 5.82, 8.28], [4.822, 3.277, 6.569], [7.117, 3.914, 8.679], [0.799, 0.377, 9.684], [1.555, 5.878, 6.014], [8.743, 5.703, 10.236], [3.652, 4.265, 8.698], [3.831, 10.454, 5.138], [1.917, 5.953, 7.596], [3.85, 1.557, 8.347], [6.113, 4.17, 6.096], [2.641, 5.971, 10.997], [6.572, 9.109, 9.923], [10.053, 7.698, 13.042], [5.061, 2.05, 13.526], [1.891, 1.73, 5.99], [5.171, 9.845, 7.276], [1.772, 4.728, 10.414], [8.015, 0.734, 6.807], [0.844, 2.901, 6.495], [0.76, 8.195, 12.099], [9.223, 9.119, 5.64], [2.683, 10.059, 7.422], [0.941, 3.118, 8.108], [0.067, 9.478, 9.299], [7.86, 8.609, 9.131], [2.395, 0.167, 5.936], [3.294, 6.658, 9.651], [8.422, 0.397, 14.084], [8.362, 2.306, 6.628], [0.425, 8.465, 10.517], [4.749, 7.971, 5.219], [0.517, 7.113, 5.757], [4.431, 6.442, 5.604], [1.819, 6.977, 11.944], [0.293, 8.938, 7.756], [0.14, 2.799, 10.51], [5.069, 9.499, 5.677], [7.941, 6.575, 14.721], [1.025, 5.529, 20.808], [6.154, 2.186, 20.782], [3.689, 9.062, 23.082], [4.806, 7.314, 23.371], [6.171, 0.311, 24.844], [10.27, 8.91, 19.012], [3.687, 5.567, 23.083], [4.804, 0.312, 23.369], [4.213, 5.186, 15.357], [7.71, 1.558, 19.681], [7.47, 9.056, 24.472], [3.689, 2.064, 23.081], [4.5, 5.485, 19.357], [8.939, 5.56, 23.083], [6.215, 2.056, 22.885], [8.614, 0.306, 24.894], [7.386, 3.97, 20.731], [8.023, 4.751, 13.373], [2.221, 9.061, 24.476], [1.273, 9.106, 20.572], [3.365, 3.814, 24.895], [3.967, 0.043, 16.639], [2.233, 3.996, 20.352], [8.614, 3.805, 24.893], [4.803, 3.815, 23.369], [8.618, 7.308, 24.9], [7.466, 2.056, 24.47], [3.464, 7.31, 18.645], [5.079, 7.34, 21.315], [2.253, 7.143, 20.396], [2.218, 2.063, 24.471], [5.971, 6.267, 15.11], [0.922, 3.813, 24.845], [8.94, 9.056, 23.082], [9.001, 3.762, 19.561], [10.012, 5.56, 19.376], [10.058, 7.308, 23.374], [10.054, 3.808, 23.37], [0.969, 9.051, 22.892], [7.469, 5.557, 24.472], [10.282, 0.196, 21.0], [2.117, 1.522, 16.826], [3.37, 7.315, 24.902], [1.302, 1.967, 20.613], [10.257, 7.378, 21.244], [6.302, 5.983, 12.84], [5.332, 0.312, 21.15], [6.217, 9.054, 22.888], [6.177, 7.308, 24.845], [4.761, 3.18, 15.144], [2.575, 5.584, 17.759], [6.172, 3.811, 24.843], [2.218, 5.563, 24.475], [10.206, 2.194, 19.381], [0.965, 2.056, 22.887], [4.896, 3.72, 21.309], [0.745, 9.126, 16.94], [6.216, 5.558, 22.887], [6.326, 8.499, 16.241], [0.966, 5.557, 22.889], [10.316, 3.835, 21.301], [2.433, 2.019, 18.86], [3.364, 0.314, 24.894], [8.938, 2.055, 23.079], [7.211, 6.626, 19.825], [0.927, 7.307, 24.85], [0.923, 0.313, 24.845], [1.801, 4.966, 14.785], [5.902, 5.47, 20.792], [7.894, 9.209, 19.979], [10.054, 0.307, 23.37], [9.258, 0.305, 19.131], [6.675, 7.463, 17.85], [0.754, 3.479, 14.903], [1.83, 1.362, 11.998], [2.165, 8.848, 18.54], [1.348, 9.484, 12.901], [9.04, 7.413, 19.611], [1.616, 10.306, 15.611], [8.021, 3.507, 17.828], [0.117, 1.864, 14.007], [7.764, 9.909, 15.619], [3.618, 7.71, 16.528], [6.894, 2.127, 17.752], [2.3, 0.224, 20.863], [4.408, 9.305, 15.573], [1.88, 0.571, 13.664], [6.466, 4.305, 14.751], [9.483, 8.843, 15.795], [9.781, 4.805, 14.528], [3.616, 3.059, 16.88], [6.064, 2.101, 16.223], [6.046, 9.0, 20.708], [8.449, 7.402, 17.7], [5.5, 10.492, 11.901], [4.662, 7.462, 14.02], [2.499, 2.195, 14.804], [3.574, 3.754, 18.752], [9.866, 6.937, 14.836], [5.243, 8.365, 18.9], [3.684, 10.3, 13.892], [3.886, 5.611, 11.989], [1.001, 7.21, 15.967], [2.647, 6.022, 15.97], [8.353, 2.84, 13.01], [6.05, 6.025, 17.146], [5.395, 2.623, 18.942]]}, "structure_after_r2SCAN": {"cell_angstrom": [10.5, 10.5, 30.0], "elements": "Si O O Si O O Si O O O O O O O O O O O Si Si O Si O O O O Si Si O O Si O O Si Si O Si O Si Si O O O O Si Si O O O O O O O Si Si O O O Si Si Si O O Si O O O Si O O O Si O Hf Hf O Hf O O O Hf O O Hf O O O O O O Hf Hf Hf O O O O Hf O Hf Hf O O Hf Hf O O Hf O Hf Hf O Hf O Hf O Hf O O O O O Hf O O Hf O O O Hf O O O O O O O O O O O Hf O Hf Sn Ti Ti O O O Sn O O O Sn O Ti O Ti Ti O O O O O Sn O O O O Sn Sn O O O O Ti O O O", "tags": "110110010111001001101111011001000100010100000111100100100011011010001010111222122112212221121211222211121221122221121111221122121121211221221112111111111111111111111111111111111111", "positions_angstrom": [[5.178, 0.351, 13.308], [4.102, 9.804, 9.728], [6.627, 9.704, 5.241], [0.565, 1.279, 10.926], [9.014, 5.5, 11.777], [6.718, 4.893, 7.435], [4.509, 2.993, 8.148], [5.884, 2.928, 9.0], [7.6, 8.615, 7.533], [0.775, 2.859, 16.486], [4.874, 7.885, 11.412], [8.996, 9.715, 9.422], [5.556, 5.339, 5.098], [1.045, 4.351, 5.759], [7.983, 0.207, 17.237], [8.348, 3.036, 8.098], [1.243, 9.675, 5.372], [7.45, 4.757, 9.975], [4.932, 6.668, 12.451], [0.204, 8.68, 6.149], [0.413, 0.232, 17.549], [9.252, 1.346, 13.149], [6.003, 10.05, 14.502], [8.418, 7.151, 9.636], [4.457, 6.346, 7.218], [9.786, 0.704, 11.756], [5.266, 9.267, 10.719], [7.862, 9.688, 6.318], [9.864, 2.401, 6.062], [9.978, 5.072, 9.308], [4.021, 10.445, 8.258], [7.293, 3.114, 5.65], [2.915, 6.08, 5.125], [0.611, 3.932, 9.51], [3.371, 5.82, 8.28], [4.822, 3.277, 6.569], [7.117, 3.914, 8.679], [0.844, 0.345, 9.627], [1.555, 5.878, 6.014], [8.769, 5.686, 10.212], [3.652, 4.265, 8.698], [3.831, 10.454, 5.138], [1.917, 5.953, 7.596], [3.85, 1.557, 8.347], [6.113, 4.17, 6.096], [2.632, 5.905, 10.979], [6.575, 9.024, 9.874], [10.036, 7.675, 12.964], [5.108, 1.93, 13.427], [1.891, 1.73, 5.99], [5.171, 9.845, 7.276], [1.765, 4.661, 10.42], [8.015, 0.734, 6.807], [0.844, 2.901, 6.495], [0.77, 8.124, 12.033], [9.223, 9.119, 5.64], [2.683, 10.059, 7.422], [0.941, 3.118, 8.108], [0.079, 9.456, 9.282], [7.893, 8.584, 9.115], [2.395, 0.167, 5.936], [3.262, 6.641, 9.658], [8.438, 0.242, 13.962], [8.362, 2.306, 6.628], [0.472, 8.408, 10.458], [4.749, 7.971, 5.219], [0.517, 7.113, 5.757], [4.431, 6.442, 5.604], [1.808, 6.887, 11.954], [0.293, 8.938, 7.756], [0.119, 2.756, 10.493], [5.069, 9.499, 5.677], [7.977, 6.44, 14.604], [1.126, 5.299, 20.619], [6.257, 1.943, 20.597], [3.787, 8.818, 22.895], [4.905, 7.07, 23.184], [6.27, 0.067, 24.656], [10.35, 8.69, 18.837], [3.786, 5.324, 22.896], [4.902, 0.069, 23.181], [4.254, 5.068, 15.217], [7.812, 1.318, 19.52], [7.568, 8.812, 24.285], [3.787, 1.821, 22.894], [4.586, 5.252, 19.194], [9.038, 5.316, 22.896], [6.314, 1.813, 22.698], [8.712, 0.063, 24.706], [7.481, 3.729, 20.55], [8.055, 4.615, 13.282], [2.32, 8.817, 24.288], [1.361, 8.87, 20.393], [3.463, 3.571, 24.708], [4.031, -0.109, 16.553], [2.331, 3.758, 20.218], [8.712, 3.561, 24.705], [4.902, 3.572, 23.182], [8.717, 7.065, 24.712], [7.565, 1.812, 24.282], [3.555, 7.092, 18.491], [5.19, 7.102, 21.13], [2.345, 6.915, 20.256], [2.317, 1.819, 24.284], [6.0, 6.163, 14.986], [1.021, 3.569, 24.658], [9.039, 8.812, 22.895], [9.094, 3.547, 19.37], [10.131, 5.324, 19.173], [10.156, 7.064, 23.187], [10.152, 3.564, 23.182], [1.068, 8.808, 22.704], [7.567, 5.314, 24.285], [10.361, -0.027, 20.824], [2.167, 1.352, 16.696], [3.469, 7.071, 24.714], [1.374, 1.733, 20.447], [10.331, 7.13, 21.058], [6.308, 5.885, 12.757], [5.428, 0.067, 20.972], [6.316, 8.811, 22.7], [6.275, 7.065, 24.658], [4.815, 3.067, 15.02], [2.621, 5.419, 17.621], [6.271, 3.568, 24.656], [2.317, 5.32, 24.288], [10.289, 1.977, 19.213], [1.064, 1.813, 22.7], [4.995, 3.481, 21.126], [0.86, 8.919, 16.787], [6.315, 5.314, 22.7], [6.387, 8.303, 16.095], [1.065, 5.313, 22.702], [10.4, 3.615, 21.119], [2.529, 1.794, 18.72], [3.463, 0.07, 24.706], [9.037, 1.812, 22.892], [7.33, 6.374, 19.65], [1.026, 7.064, 24.663], [1.021, 0.069, 24.657], [1.854, 4.769, 14.657], [6.01, 5.229, 20.605], [7.976, 8.955, 19.781], [10.153, 0.063, 23.182], [9.348, 0.086, 18.946], [6.774, 7.276, 17.697], [0.759, 3.338, 14.811], [1.869, 1.326, 11.923], [2.249, 8.63, 18.416], [1.391, 9.407, 12.809], [9.147, 7.168, 19.403], [1.715, 10.127, 15.495], [8.092, 3.293, 17.663], [0.16, 1.678, 13.96], [7.822, 9.706, 15.466], [3.653, 7.549, 16.411], [6.977, 1.905, 17.57], [2.368, -0.006, 20.701], [4.429, 9.168, 15.45], [1.933, 0.485, 13.55], [6.505, 4.186, 14.638], [9.558, 8.688, 15.673], [9.816, 4.674, 14.448], [3.668, 2.909, 16.751], [6.118, 1.956, 16.068], [6.145, 8.767, 20.531], [8.553, 7.137, 17.502], [5.584, 10.389, 11.836], [4.68, 7.369, 13.935], [2.544, 2.041, 14.709], [3.676, 3.52, 18.634], [9.895, 6.796, 14.7], [5.337, 8.158, 18.748], [3.742, 10.183, 13.79], [3.889, 5.521, 11.94], [1.047, 7.033, 15.803], [2.682, 5.856, 15.832], [8.425, 2.709, 12.951], [6.08, 5.86, 17.024], [5.489, 2.389, 18.776]]}, "run_times": ["melt and quench of 2 cells with the learned potential PET-MAD, 64 runs (180 atoms): 2,502 to 6,397 s each on 4 vCPUs (AMD EPYC, Intel Xeon).", "r²SCAN relaxation, 127 runs (180 atoms): 124 to 801 s each on 16 vCPUs (AMD EPYC, Intel Xeon).", "HSE06 single point, 4 runs (180 atoms): 538 to 1,555 s each on 16 vCPUs (AMD EPYC, Intel Xeon)."]}